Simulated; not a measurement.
{"formula": "Ca2Pd4Zn5", "space_group": "Fmmm", "property": "plasma frequency and Fermi velocity", "method": {"name": "r²SCAN", "program": "The DFT code and BoltzTraP2 26.3.1", "known_error": "In our tests on 28 metals, its plasma frequencies missed the measured ones by 13% in the median and were mostly too high, most of all in the magnets Fe and FeSn, at 1.7 and 2.6 times the measured."}, "notes": ["BoltzTraP2 interpolated the bands from 1197 irreducible k-points. The sums over the Fermi surface are at 300 K, without spin–orbit coupling. The plasma frequency is Drude's, unscreened. All electrons are taken to have one mean free path λ, which isn't calculated. Correlations that make electrons heavier are left out."], "values": {"plasma_frequency_eV": 4.15, "rms_fermi_velocity_1e5_m_per_s": 6.21, "resistivity_times_mean_free_path_1e-16_ohm_m2": 19.9, "lowest_plasma_frequency_eV": 2.99, "highest_plasma_frequency_eV": 5.78, "resistivity_times_mean_free_path_along_best_axis_1e-16_ohm_m2": 11.5, "resistivity_times_mean_free_path_along_worst_axis_1e-16_ohm_m2": 31.4}, "structure": {"cell": {"a": 5.353, "b": 9.268, "c": 16.246}, "sites": [["Ca", "8i", 0, 0, 0.3563], ["Pd", "16m", 0, 0.1642, 0.1259], ["Zn", "4a", 0, 0, 0], ["Zn", "8e", 0.25, 0.25, 0], ["Zn", "8f", 0.25, 0.25, 0.25]], "relaxed_in": "r²SCAN", "starting_structure": "a calculated one from the Alexandria database"}, "ground_state": {"method": "r²SCAN", "program": "dft", "energy_above_hull_meV_per_atom": 40, "magnetic_order": "none"}, "notes_on_the_results": {"notes": ["The plasma frequency is 5.78 eV along c, 3.05 along b and 2.99 along a, with a root mean square of 4.15. On their own k-mesh, these sums have 0.31 states per eV and atom at the Fermi level.", "The resistivity times λ is 11.5 × 10⁻¹⁶ Ω m² along c, 31.0 along b and 31.4 along a, with a harmonic mean of 19.9."]}, "run_times": {"this_property": ["r²SCAN single point with band energies, 7 runs (11 atoms, 240 k-points): from 11 s (bands at 72 k-points) to 41 s (bands at 1,197 k-points) on 16 vCPUs (AMD EPYC), summing to 3.0 min.", "BoltzTraP2, band interpolation and Boltzmann transport, 4 runs (11 atoms, 7 bands): from 6 s (72 irreducible k-points) to 14 s (1,197 irreducible k-points) on 4 vCPUs (AMD EPYC), summing to 36 s.", "Together these used 50 vCPU-minutes."]}}